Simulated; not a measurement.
{"formula": "AlAsO4", "space_group": "P3_121", "property": "elastic stiffness", "method": {"name": "r²SCAN, from the stresses under strains of about 1% with the atoms relaxed, at 0 K", "program": "dft", "known_error": "In our tests of r²SCAN on semiconductors and insulators without moments, the bulk modulus was typically 6% from the measured one (167 crystals), and the shear modulus 4%, mostly too high (57)."}, "notes": ["The constants are the independent ones, in Voigt's notation, with x along a and y in the plane of a and b.", "The first three moduli are a polycrystal's, as Hill's means of Reuss's and Voigt's bounds, and they give the sound speeds and the Debye temperature. The hydrostatic bulk modulus is a single crystal's, in the limit of zero pressure. The minimum conductivity is Cahill's estimate of what vibrations alone would carry in the same solid fully disordered, at high temperature, and isn't the crystal's.", "An elastically stable crystal can still have unstable vibrations.", "The remaining notes are on the crystal's structure and ground state.", "The gap in r²SCAN is typically 20 to 30% too narrow, by our tests."], "values": {"bulk_modulus_GPa": 34.6, "shear_modulus_GPa": 27.1, "young_modulus_GPa": 64.5, "poisson_ratio": 0.19, "elastically_stable": true, "elastic_constants_GPa": {"C11": 57.9, "C12": 17.5, "C13": 18.7, "C33": 92.8, "C44": 35.8, "C14": 5.4}, "density_g_per_cm3": 3.34, "hydrostatic_bulk_modulus_GPa": 33.8, "bulk_modulus_bounds_GPa": [33.8, 35.4], "shear_modulus_bounds_GPa": [25.6, 28.6], "universal_anisotropy_index": 0.63, "bulk_over_shear_modulus": 1.28, "young_moduli_along_x_y_z_GPa": [49.3, 49.3, 83.5], "linear_compressibilities_along_x_y_z_per_TPa": [11.8, 11.8, 6.03], "longitudinal_sound_speed_km_per_s": 4.6, "transverse_sound_speed_km_per_s": 2.85, "mean_sound_speed_km_per_s": 3.14, "debye_temperature_K": 390, "minimum_lattice_thermal_conductivity_W_per_m_K": 1.0}, "measured": ["Measured: bulk modulus 36 GPa (low-quartz type, single crystal, single-crystal X-ray diffraction in diamond-anvil cell).", "Measured: bulk modulus 36 GPa (trigonal).", "Measured: density 3.25 g/cm³.", "Measured: density 3.32 g/cm³ (alarsite)."], "structure": {"cell": {"a": 5.035, "c": 11.265}, "sites": [["Al", "3a", 0.4576, 0, "1/3"], ["As", "3b", 0.4557, 0, "5/6"], ["O", "6c", 0.1087, 0.7019, 0.2809], ["O", "6c", 0.1178, 0.7138, 0.7866]], "relaxed_in": "r²SCAN", "starting_structure": "a measured one from the Crystallography Open Database"}, "ground_state": {"method": "r²SCAN", "program": "dft", "energy_above_hull_meV_per_atom": 0, "magnetic_order": "none"}, "run_times": {"this_property": ["r²SCAN relaxation in a fixed cell for the elastic constants, 5 runs (18 atoms, 72 k-points): from 13 s (3 steps) to 33 s (6 steps) on 16 vCPUs, summing to 2.0 min."]}}